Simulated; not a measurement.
{"material": "amorphous SiO₂/largely crystalline HfO₂ with an oxide layer of 75% Zr and 25% Ti", "family": "dipole layers between amorphous silica and largely crystalline hafnia", "design": {"dopant": "Zr", "codopant": "Ti", "share": 25}, "added_cations_1e14_per_cm2": {"Ti": 1.81, "Zr": 5.44}, "method": "Learned potentials made this structure. NEP89 quenched the two films, and PET-MAD relaxed them, and then, with every mass set to 25 u, melted the middle of the stack at 5000 K, held it at 3200 K for 4.5 ps, cooled it to 1400 K in 9 ps and then to 100 K, and relaxed it. r²SCAN at 500 eV (PAW, Γ point, dipole correction) then relaxed it for up to 12 steps, towards 0.12 eV/Å. Atoms tagged 0 stayed where the potentials put them, and those tagged 2 moved as one body. The undoped stacks' and crystalline oxides' values were calculated beforehand in the DFT code, with the same PAW files. A threshold shift is the vacuum step of a blank, which is the same stack with a layer of HfO₂, less this stack's.", "check_against_measurements": "This method missed its check: for six elements, differences between mean shifts were 0.32 V off, where 0.25 was allowed and predicting no change gives 0.44. That supports a large change's direction, and not its size. The other quantities are unchecked. Measured with Ti alone, in other stacks: about +0.25 V for 1 nm of its oxide (Maeng et al., Applied Physics Letters 96, 082905, 2010). No measured shift was compared for Zr.", "limits": "There is no silicon channel, gate metal or fixed charge, and the layer was put at the interface by hand. The potentials have no explicit long-range electrostatics. PET-MAD's energies favour large dipoles more than r²SCAN's do, so it probably exaggerates differences between layers. The slab's free faces can set its gap. The melt's height is fixed by an assumed volume for each oxide, which the added thickness mostly repeats.", "note": "This is one small glass. Its step scatters from glass to glass by 0.6 to 1.2 V, depending on the layer, so only the mean of many is a prediction. A state's shares are as the DFT code divides it among the atoms, and another division would give other shares.", "zero_of_the_shifts": "The blank only adds HfO₂ to HfO₂, which should shift nothing, yet its vacuum step lies 0.26 ± 0.05 V from that of the stack with no layer, for an unknown cause. So the zero of these shifts is unsure by about that much, and those from the blank were mostly more negative than the measured ones. This layer's mean shift is negative from the blank and positive from the stack with no layer, so the calculation doesn't show which way it moves a threshold.", "threshold_shift_of_all_cells_V": {"mean": -0.047, "standard_error": 0.061, "cells": 127, "mean_from_the_stack_with_no_layer": 0.218}, "r2SCAN": {"vacuum_step_hafnia_less_silica_eV": -1.158, "slab_gap_eV": 3.473, "highest_filled_state_shares": {"O": 0.95, "Si": 0.0, "Hf": 0.05, "Ti": 0.0, "Zr": 0.0}, "lowest_empty_state_shares": {"O": 0.23, "Si": 0.01, "Hf": 0.01, "Ti": 0.72, "Zr": 0.04}, "threshold_shift_V": -0.392, "largest_force_left_eV_per_angstrom": 0.101, "dopants": {"Ti": {"effective_coordination_number": 4.08, "oxygen_bond_angstrom": 1.864, "share_of_its_oxygens_on_Si": 0.5, "share_of_its_oxygens_on_Hf": 0.12}, "Zr": {"effective_coordination_number": 4.75, "oxygen_bond_angstrom": 2.074, "share_of_its_oxygens_on_Si": 0.35, "share_of_its_oxygens_on_Hf": 0.5}}, "Si_O_Si_bridges": 42, "oxygens_on_one_Si": 12, "O_O_bonds": 0}, "structure_from_the_learned_potentials": {"cell_angstrom": [10.5, 10.5, 29.0], "elements": "O O Si O O O O O O O Si O O O Si Si O O Si Si O O Si Si O O Si O Si Si O Si Si Si Si Si O Si Si O Si O Si O O O O O Si O O O O O O Si O O O O O O O Si O O Si O O O O O Hf O O Hf O O O O O Hf Hf Hf O Hf O O O O Hf O O O Hf O O Hf Hf O O O O O O O Hf O O O Hf Hf Hf O O O O O O O O Hf O O O Hf Hf Hf O Hf O Hf O O Hf O O O O Hf Hf Hf O O O O O Ti O O Zr O O O Zr O Zr O Ti O O O Zr O Zr Zr O O", "tags": "010111010010110100001001011111000111000000000101000011110111110111111000211212212211112222212211112211211212211121122121221121121222211211221221111111111111111111111111", "positions_angstrom": [[8.918, 8.432, 8.335], [3.381, 10.132, 12.548], [9.775, 1.052, 7.102], [7.781, 10.031, 10.049], [9.814, 8.42, 10.756], [5.86, 0.85, 11.297], [4.837, 8.443, 7.933], [9.237, 6.425, 13.235], [6.283, 1.078, 8.549], [0.777, 1.049, 6.514], [5.842, 7.013, 11.182], [5.702, 6.305, 5.505], [0.71, 0.167, 10.845], [5.002, 6.461, 9.901], [7.134, 6.383, 6.377], [0.479, 10.205, 14.317], [3.78, 4.45, 5.25], [2.109, 9.531, 5.389], [1.842, 8.138, 6.231], [5.511, 2.351, 7.904], [1.978, 3.276, 12.305], [2.535, 3.349, 7.204], [4.111, 5.93, 5.901], [8.819, 3.371, 10.353], [6.579, 3.515, 7.681], [2.036, 8.369, 11.17], [0.471, 1.414, 9.878], [5.84, 3.11, 12.703], [0.616, 9.146, 11.392], [8.43, 8.559, 9.902], [4.159, 5.885, 7.525], [8.142, 3.76, 7.403], [2.794, 3.078, 8.773], [6.283, 1.537, 12.728], [1.952, 4.667, 11.393], [9.729, 5.081, 12.475], [8.94, 2.442, 6.802], [2.239, 0.499, 6.088], [9.228, 8.556, 6.745], [8.087, 7.658, 5.975], [5.133, 6.892, 8.368], [8.111, 5.044, 6.378], [3.501, 2.99, 5.939], [4.367, 2.756, 8.972], [4.866, 2.257, 6.429], [0.436, 9.254, 12.989], [2.849, 6.98, 5.582], [5.943, 5.842, 12.316], [3.508, 9.333, 8.263], [3.264, 0.193, 7.369], [6.653, 6.576, 7.919], [2.259, 8.384, 7.8], [8.553, 4.41, 11.568], [0.449, 5.306, 11.407], [3.286, 7.752, 18.161], [3.514, 9.105, 11.315], [0.204, 7.961, 6.287], [2.443, 4.295, 9.873], [7.746, 2.192, 10.378], [4.833, 8.199, 11.69], [3.952, 7.982, 14.684], [0.362, 1.3, 14.039], [8.663, 4.085, 8.914], [6.9, 0.868, 10.046], [3.662, 9.741, 9.814], [10.284, 2.695, 10.589], [5.83, 4.59, 13.392], [1.879, 1.84, 9.242], [4.465, 4.751, 14.329], [9.102, 10.183, 6.492], [2.8, 1.732, 5.157], [9.939, 0.973, 8.722], [10.316, 8.076, 23.417], [5.327, 6.197, 16.512], [3.061, 1.885, 14.758], [6.815, 2.828, 23.419], [10.314, 0.026, 18.187], [1.568, 4.121, 23.791], [3.315, 1.352, 22.029], [1.542, 7.976, 20.041], [10.314, 9.327, 21.833], [3.315, 2.826, 23.417], [1.609, 6.561, 18.63], [8.644, 1.383, 18.273], [8.657, 5.213, 20.131], [4.974, 6.572, 18.624], [8.566, 1.682, 23.843], [3.315, 6.603, 22.031], [6.816, 6.602, 22.031], [8.564, 9.371, 23.791], [8.566, 5.49, 22.318], [8.573, 2.669, 19.969], [10.316, 6.605, 22.027], [1.564, 1.68, 23.841], [8.831, 6.445, 18.365], [8.223, 1.133, 16.295], [8.426, 8.007, 19.602], [10.348, 3.813, 19.72], [3.316, 8.076, 23.418], [5.065, 1.68, 23.843], [1.686, 2.685, 19.915], [7.535, 3.264, 17.779], [10.315, 1.354, 22.03], [4.921, 10.148, 16.229], [6.748, 0.418, 18.346], [5.066, 6.93, 23.843], [3.31, 9.14, 19.741], [6.814, 9.326, 21.834], [10.314, 4.077, 21.837], [10.475, 5.237, 18.277], [6.724, 9.296, 19.668], [5.572, 8.2, 15.996], [6.817, 8.075, 23.418], [1.51, 10.497, 20.166], [7.046, 4.631, 14.473], [5.061, 4.121, 23.792], [8.562, 4.122, 23.793], [4.974, 0.015, 20.095], [6.816, 1.353, 22.031], [3.198, 0.077, 18.25], [8.568, 6.93, 23.843], [5.065, 0.24, 22.318], [8.566, 10.469, 20.117], [5.625, 0.682, 13.969], [3.315, 4.077, 21.833], [3.374, 3.854, 19.685], [6.948, 3.907, 19.676], [1.564, 0.241, 22.316], [2.967, 2.514, 17.539], [5.065, 5.491, 22.319], [5.065, 9.37, 23.791], [8.564, 0.242, 22.318], [6.815, 4.075, 21.835], [5.047, 5.168, 20.196], [10.241, 9.138, 19.666], [1.563, 9.371, 23.789], [5.266, 3.014, 16.427], [5.035, 7.968, 20.103], [3.316, 9.325, 21.834], [10.316, 2.826, 23.419], [1.479, 1.246, 18.505], [1.564, 5.491, 22.319], [1.564, 6.93, 23.843], [10.395, 2.52, 18.11], [7.174, 8.617, 14.975], [1.821, 9.966, 15.163], [2.102, 4.295, 15.11], [3.502, 3.231, 15.824], [10.28, 4.034, 13.615], [10.458, 7.736, 18.077], [6.655, 4.571, 16.409], [5.113, 2.75, 19.337], [7.295, 7.561, 10.6], [1.027, 6.867, 14.958], [7.712, 0.115, 14.793], [3.298, 5.234, 18.244], [3.689, 10.315, 14.502], [2.762, 5.752, 12.344], [1.204, 2.96, 13.893], [6.844, 5.563, 18.401], [1.612, 5.227, 20.209], [6.214, 8.23, 17.927], [9.613, 7.333, 14.932], [9.624, 9.525, 15.001], [2.858, 6.216, 14.256], [4.909, 1.153, 17.999], [7.844, 1.225, 13.122], [8.54, 6.321, 16.346]]}, "structure_after_r2SCAN": {"cell_angstrom": [10.5, 10.5, 29.0], "elements": "O O Si O O O O O O O Si O O O Si Si O O Si Si O O Si Si O O Si O Si Si O Si Si Si Si Si O Si Si O Si O Si O O O O O Si O O O O O O Si O O O O O O O Si O O Si O O O O O Hf O O Hf O O O O O Hf Hf Hf O Hf O O O O Hf O O O Hf O O Hf Hf O O O O O O O Hf O O O Hf Hf Hf O O O O O O O O Hf O O O Hf Hf Hf O Hf O Hf O O Hf O O O O Hf Hf Hf O O O O O Ti O O Zr O O O Zr O Zr O Ti O O O Zr O Zr Zr O O", "tags": "010111010010110100001001011111000111000000000101000011110111110111111000211212212211112222212211112211211212211121122121221121121222211211221221111111111111111111111111", "positions_angstrom": [[8.918, 8.432, 8.335], [3.356, 10.207, 12.497], [9.775, 1.052, 7.102], [7.84, 10.07, 10.053], [9.836, 8.428, 10.75], [5.816, 0.83, 11.201], [4.837, 8.443, 7.933], [9.318, 6.52, 13.116], [6.283, 1.078, 8.549], [0.777, 1.049, 6.514], [5.847, 7.095, 11.138], [5.702, 6.305, 5.505], [0.72, 0.172, 10.849], [4.984, 6.499, 9.901], [7.134, 6.383, 6.377], [0.5, 10.276, 14.287], [3.78, 4.45, 5.25], [2.109, 9.531, 5.389], [1.842, 8.138, 6.231], [5.511, 2.351, 7.904], [2.015, 3.325, 12.243], [2.535, 3.349, 7.204], [4.111, 5.93, 5.901], [8.814, 3.377, 10.351], [6.579, 3.515, 7.681], [2.054, 8.381, 11.174], [0.466, 1.418, 9.882], [5.786, 3.179, 12.439], [0.633, 9.154, 11.39], [8.458, 8.587, 9.895], [4.159, 5.885, 7.525], [8.142, 3.76, 7.403], [2.794, 3.078, 8.773], [6.234, 1.617, 12.57], [1.98, 4.709, 11.327], [9.762, 5.134, 12.414], [8.94, 2.442, 6.802], [2.239, 0.499, 6.088], [9.228, 8.556, 6.745], [8.087, 7.658, 5.975], [5.133, 6.892, 8.368], [8.111, 5.044, 6.378], [3.501, 2.99, 5.939], [4.367, 2.756, 8.972], [4.866, 2.257, 6.429], [0.448, 9.257, 12.993], [2.849, 6.98, 5.582], [5.95, 5.932, 12.259], [3.508, 9.333, 8.263], [3.264, 0.193, 7.369], [6.653, 6.576, 7.919], [2.259, 8.384, 7.8], [8.571, 4.449, 11.538], [0.477, 5.337, 11.338], [3.405, 7.852, 17.783], [3.514, 9.155, 11.294], [0.204, 7.961, 6.287], [2.45, 4.33, 9.813], [7.714, 2.223, 10.364], [4.859, 8.289, 11.652], [3.998, 8.062, 14.506], [0.407, 1.354, 13.94], [8.663, 4.085, 8.914], [6.919, 0.874, 10.018], [3.64, 9.777, 9.796], [10.266, 2.684, 10.604], [5.852, 4.606, 13.21], [1.874, 1.854, 9.256], [4.514, 4.742, 14.182], [9.102, 10.183, 6.492], [2.8, 1.732, 5.157], [9.939, 0.973, 8.722], [10.41, 8.168, 23.039], [5.439, 6.237, 16.189], [3.086, 1.947, 14.703], [6.91, 2.92, 23.041], [10.432, 0.128, 17.829], [1.663, 4.213, 23.413], [3.41, 1.444, 21.652], [1.623, 8.066, 19.609], [10.409, 9.419, 21.455], [3.41, 2.918, 23.039], [1.681, 6.655, 18.199], [8.772, 1.477, 17.951], [8.755, 5.304, 19.785], [5.065, 6.646, 18.285], [8.66, 1.774, 23.466], [3.41, 6.695, 21.654], [6.911, 6.694, 21.653], [8.659, 9.463, 23.413], [8.661, 5.582, 21.94], [8.685, 2.753, 19.648], [10.411, 6.697, 21.65], [1.659, 1.772, 23.464], [8.876, 6.537, 18.071], [8.326, 1.301, 15.983], [8.544, 8.096, 19.318], [10.446, 3.914, 19.358], [3.41, 8.168, 23.04], [5.16, 1.772, 23.465], [1.751, 2.773, 19.619], [7.689, 3.353, 17.473], [10.41, 1.446, 21.653], [5.128, 10.16, 15.992], [6.883, 0.481, 17.997], [5.161, 7.022, 23.465], [3.4, 9.23, 19.352], [6.909, 9.418, 21.457], [10.409, 4.169, 21.459], [10.534, 5.345, 17.915], [6.846, 9.365, 19.306], [5.714, 8.214, 15.687], [6.912, 8.167, 23.04], [1.616, 10.576, 19.799], [7.137, 4.579, 14.19], [5.156, 4.213, 23.414], [8.657, 4.214, 23.415], [5.074, 0.114, 19.702], [6.91, 1.445, 21.653], [3.299, 0.187, 17.874], [8.663, 7.022, 23.466], [5.16, 0.332, 21.94], [8.679, 10.564, 19.748], [5.582, 0.836, 13.841], [3.41, 4.168, 21.455], [3.44, 3.946, 19.289], [7.038, 3.964, 19.356], [1.659, 0.333, 21.938], [3.108, 2.686, 17.394], [5.16, 5.583, 21.941], [5.16, 9.462, 23.414], [8.659, 0.334, 21.94], [6.91, 4.167, 21.457], [5.092, 5.266, 19.828], [10.342, 9.229, 19.284], [1.658, 9.463, 23.411], [5.386, 3.07, 16.215], [5.133, 8.078, 19.723], [3.41, 9.417, 21.456], [10.41, 2.918, 23.041], [1.586, 1.353, 18.188], [1.659, 5.583, 21.941], [1.659, 7.022, 23.465], [10.513, 2.624, 17.762], [7.265, 8.646, 14.614], [1.847, 10.043, 15.132], [2.168, 4.376, 14.974], [3.618, 3.357, 15.637], [10.31, 4.107, 13.569], [10.488, 7.834, 17.664], [6.813, 4.628, 16.124], [5.245, 2.842, 19.058], [7.3, 7.611, 10.564], [1.13, 6.92, 14.87], [7.679, 0.201, 14.604], [3.378, 5.332, 17.829], [3.71, 10.381, 14.433], [2.816, 5.803, 12.229], [1.234, 3.03, 13.826], [6.917, 5.614, 18.104], [1.718, 5.334, 19.8], [6.435, 8.233, 17.594], [9.701, 7.453, 14.792], [9.642, 9.628, 14.966], [2.922, 6.294, 14.134], [5.048, 1.249, 17.739], [7.801, 1.304, 12.952], [8.548, 6.349, 16.055]]}, "run_times": ["melt and quench of 2 cells with the learned potential PET-MAD, 64 runs (168 atoms): 2,771 to 4,837 s each on 4 vCPUs (AMD EPYC, Intel Xeon).", "r²SCAN relaxation, 128 runs (168 atoms): 106 to 725 s each on 16 vCPUs (AMD EPYC, Intel Xeon).", "HSE06 single point, 4 runs (168 atoms): 511 to 561 s each on 16 vCPUs (AMD EPYC)."]}